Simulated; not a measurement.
{"molecule": "Hf(SiH3)(OMe)3", "what": "The cross section and rate for the ionisation of trimethoxo(silyl)hafnium by electrons, with its polarisability, in the gas", "formula": "C3H12HfO3Si", "ligands": {"SiH3": "silyl", "OMe": "methoxo"}, "about": "Each species is calculated as one molecule in vacuum, in its lowest form found. Molecules are chosen to fill series, and some have never been made.", "series": ["The ions of M(SiH3)(OMe)3, in the gas", "The ions of Hf(OMe)3X, in the gas", "The ions of Hf(SiH3)X3, in the gas", "The ions of Hf(SiH3)₄₋ₙ(OMe)ₙ, in the gas"], "method": {"structure": "The lowest form found of the neutral, a singlet, from starts that the learned potential OrbMol-v2 proposed. It was relaxed in ωB97X-D3(BJ), in PySCF.", "cross_section": "The binary-encounter-Bethe (BEB) model of Kim and Rudd (Phys. Rev. A 50, 3954), a formula with no fitted constant, on the binding and kinetic energies of Hartree–Fock orbitals from PySCF 2.15.1. Those are in def2-TZVP. The level with the largest share (97%) of the orbital that ωB97X-D3(BJ)'s ion lacks is moved to ωB97M-V's vertical ionisation energy, as is any that lies above that, and the others keep Hartree–Fock's energies, which are often too deep. The rates depend strongly on those levels, so they're rougher than the peak. It's the total over all the ions that a collision gives, but leaves out excitation followed by autoionisation. Orbitals of like energies are listed together. Atoms beyond Ne have that basis uncontracted, and SBKJC core potentials, after Huo and Kim (Chem. Phys. Lett. 319, 576). Ionisation from those cores is left out.", "on_G₀W₀'s_levels": "The same sum, on ωB97X-D3(BJ)'s orbitals in that basis, with their binding energies from PySCF's G₀W₀ (density-fitted, by analytic continuation), and with no level moved. Each estimates a band of the photoelectron spectrum, without spin–orbit coupling, though beyond about 20 eV a real band often breaks up into satellites. Levels that DFT puts deeper than 40 eV only keep DFT's energies, and are marked so. A level's make-up is Löwdin's, in the free atoms' orbitals.", "dipole_and_polarisability": "ωB97M-V without its VV10 term, in PySCF, with all electrons in x2c-TZVPPall and diffuse functions. The polarisability is the electronic part alone, from the dipole in small static fields."}, "checks_against_measurements": ["On 1 measured peak cross section of a transition metal's compound, BEB on Hartree–Fock's levels is off by 0.30 Å² (2.0%), but that is too few to judge. BEB on G₀W₀'s levels is off by 9.7%.", "The rates, and the cross sections away from the peak, aren't checked.", "On 23 measured first photoelectron bands of transition metals' compounds (mostly closed shells), G₀W₀ is off by a mean of 0.25 eV (2.6%) and at most 0.7 eV, which passes the limit of 5% that was set beforehand. Their deeper levels aren't checked.", "On 16 measured polarisabilities (of hydrides, halides, three metallocenes and OsO4), ωB97M-V is off by a mean of 0.31 Å³ (3.6%), which passes the limit of 6% that was set beforehand, as do its trends. It had no case like this one, so this counts as unchecked."], "vertical_ionisation_energy_eV": {"ωB97M-V": 8.74, "PBE0-D3(BJ)": 8.51, "r²SCAN-D4": 8.38, "B2GP-PLYP-D3(BJ)": 8.51}, "Hartree–Fock_orbitals_[binding_eV,kinetic_eV,electrons]": [[9.3, 16.3, 2, "moved to the ionisation energy"], [11.9, 53.8, 2], [12.0, 28.7, 4], [12.2, 49.3, 2], [12.3, 36.1, 4], [12.7, 46.2, 4], [16.7, 42.9, 4], [16.9, 35.6, 8], [17.2, 43.5, 4], [17.4, 49.7, 2], [18.5, 9.2, 2], [24.8, 43.9, 6], [35.6, 71.1, 6], [45.3, 43.4, 6], [81.6, 33.1, 2], [307.0, 436.1, 6], [559.0, 794.4, 6]], "BEB_cross_section_Å²": {"10 eV": 0.337, "12 eV": 0.861, "15 eV": 3.07, "20 eV": 7.27, "30 eV": 13.9, "50 eV": 19.5, "70 eV": 20.8, "100 eV": 20.5, "200 eV": 16.5, "500 eV": 9.86, "1000 eV": 6.01}, "its_peak": {"eV": 78, "Å²": 20.9}, "BEB_rate_coefficient_for_Maxwellian_electrons_m³_per_s": {"kT = 2 eV": {"value": 5.8e-16, "with_the_methods'_highest_and_lowest_ionisation_energies": [5.8e-16, 6.9e-16]}, "kT = 3 eV": {"value": 4.3e-15, "with_the_methods'_highest_and_lowest_ionisation_energies": [4.3e-15, 4.8e-15]}, "kT = 5 eV": {"value": 2.7e-14, "with_the_methods'_highest_and_lowest_ionisation_energies": [2.7e-14, 2.9e-14]}, "kT = 10 eV": {"value": 1.4e-13, "with_the_methods'_highest_and_lowest_ionisation_energies": [1.4e-13, 1.4e-13]}}, "on_G₀W₀'s_levels": {"G₀W₀_levels_[binding_eV,kinetic_eV,electrons,make-up]": [[8.7, 16.8, 2, "56% Si 3p"], [10.5, 57.7, 2, "76% O 2p"], [10.9, 50.4, 6, "63% O 2p"], [11.5, 33.2, 8, "35% H 1s, 31% O 2p"], [15.4, 40.4, 4, "41% C 2p, 33% O 2p"], [15.6, 34.0, 8, "46% C 2p, 26% O 2p"], [15.8, 47.9, 6, "48% O 2p, 27% C 2p"], [16.7, 9.1, 2, "51% Si 3s, 42% H 1s"], [22.1, 45.9, 6, "36% C 2s, 31% H 1s"], [30.3, 71.4, 6, "63% O 2s"], [41.0, 43.1, 6, "95% Hf 5p", "DFT's"], [73.1, 33.6, 2, "97% Hf 5s", "DFT's"], [280.9, 435.6, 6, "99% C 1s", "DFT's"], [522.8, 793.8, 6, "100% O 1s", "DFT's"]], "BEB_cross_section_Å²": {"10 eV": 0.337, "12 eV": 1.43, "15 eV": 4.17, "20 eV": 9.49, "30 eV": 16.9, "50 eV": 22.8, "70 eV": 24.1, "100 eV": 23.4, "200 eV": 18.7, "500 eV": 11.0, "1000 eV": 6.71}, "its_peak": {"eV": 74, "Å²": 24.1}, "BEB_rate_coefficient_for_Maxwellian_electrons_m³_per_s": {"kT = 2 eV": 7.8e-16, "kT = 3 eV": 5.8e-15, "kT = 5 eV": 3.5e-14, "kT = 10 eV": 1.7e-13}, "agreement": "Its first level, at 8.73 eV, is within 1% of ωB97M-V's vertical ionisation energy. Its peak is 15% above that on Hartree–Fock's levels, and its rate at kT = 3 eV is 34% above theirs."}, "in_ωB97M-V": {"dipole_moment_D": 4.01, "mean_polarisability_Å³": 19.4}, "atoms_in_ωB97X-D3(BJ)_Å": "Hf 0.000 0.000 0.000; Si -1.768 -0.435 2.034; H -1.404 0.280 3.299; H -3.161 0.011 1.715; H -1.891 -1.878 2.417; C -1.108 -1.697 -2.620; O -0.693 -1.002 -1.481; H -1.134 -1.029 -3.498; H -0.423 -2.535 -2.838; H -2.121 -2.108 -2.468; C 2.951 -1.096 1.032; O 1.677 -0.658 0.656; H 3.650 -0.245 1.105; H 3.350 -1.815 0.297; H 2.907 -1.594 2.016; C 0.023 3.263 -0.570; O -0.027 1.897 -0.276; H -0.305 3.452 -1.607; H -0.641 3.823 0.111; H 1.049 3.652 -0.450", "run_times": ["ωB97X-D3(BJ) relaxations of a neutral species, with its vibrations, and its single points in four functionals and with spin–orbit coupling, and its ions at that structure, its Hartree–Fock orbitals and its dipole in small fields, in PySCF (20 atoms): 1,659 s on 8 vCPUs (AMD EPYC).", "ωB97X-D3(BJ) single points of a neutral and its cation, with the neutral's Hartree–Fock orbitals and G0W0 levels, in PySCF (20 atoms): 318 s on 8 vCPUs (AMD EPYC)."]}